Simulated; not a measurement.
{"formula": "SrZnSbF", "space_group": "P4/nmm", "property": "Bader charges", "method": {"name": "r²SCAN, with Bader's analysis of the density", "program": "our DFT code", "known_error": "In our tests on over 100 crystals, our DFT code's and VASP's mean charges of an element differed by 0.01 e in the median, and by about 0.3 e at most, in perchlorates, where our DFT code's match a calculation with all the electrons."}, "notes": ["A Bader charge is not an oxidation state: in a salt it's usually smaller, and in an alloy it also counts how the atoms share the space.", "Our own script averages the atoms' charges, and gives any maximum of the density on a bond between two like atoms of a non-metal or metalloid to those atoms.", "The values leave out spin–orbit coupling.", "The remaining notes are on the crystal's structure and ground state.", "With spin–orbit coupling a gap in r²SCAN is usually too narrow, so it needn't be nearer the real one than the gap without."], "caution": "The crystal's structure or ground state is in some doubt; see the notes after the results.", "structure": {"origin_choice": 2, "cell": {"a": 4.295, "c": 9.472}, "sites": [["Sr", "2c", 0.25, 0.25, 0.3619], ["Zn", "2a", 0.75, 0.25, 0], ["Sb", "2c", 0.25, 0.25, 0.8228], ["F", "2b", 0.75, 0.25, 0.5]], "relaxed_in": "r²SCAN", "starting_structure": "a calculated one from the Materials Project"}, "values": {"mean_charges_e": {"Sr": 1.61, "Zn": 0.36, "Sb": -1.08, "F": -0.88}, "mean_basin_volumes_Å3": {"Sr": 18.3, "Zn": 16.4, "Sb": 38.0, "F": 14.8}}, "ground_state": {"method": "r²SCAN", "program": "our DFT code", "energy_above_hull_meV_per_atom": 0, "magnetic_order": "none"}, "notes_on_the_results": {"notes": ["The remaining notes are on the crystal's structure and ground state.", "In r²SCAN, a gap as narrow as this crystal's is often half the real one, or less."]}, "run_times": {"this_property": ["Our DFT code, r²SCAN single point with Bader charges (8 atoms, 216 k-points): 8 s on 4 vCPUs (AMD EPYC)."]}}